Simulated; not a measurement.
{"formula": "Rb2Pt(CN)4", "space_group": "Imma", "property": "surface energy and band edges", "of": {"face": "(1 1 0)", "terminations": ["N, with C at 0.65 Å beneath it as cut", "N, with Rb at 0.20 Å and C at 0.64 Å beneath it as cut"]}, "method": {"name": "r²SCAN on a slab", "program": "dft"}, "notes": ["The cut isn't flat, but goes round some atoms.", "The cut breaks 13.3 Rb–N (2.99 to 3.38 Å) and 5.3 Rb–C (3.40 to 3.45 Å) bonds per nm², for the two new faces together.", "The slab's two sides differ, so its energy and stress are their means, and any pair of numbers is in the order of the terminations.", "The slab is bare and stoichiometric. A learned potential (PET-OMat) chose its cut.", "The values leave out spin–orbit coupling.", "The remaining notes are on the crystal's structure and ground state.", "The gap in r²SCAN is typically 20 to 30% too narrow, by our tests.", "With spin–orbit coupling a gap in r²SCAN is usually too narrow, so it needn't be nearer the real one than the gap without."], "caution": "Some of these results are doubtful; see the notes after them.", "values": {"mean_surface_energy_J_per_m2": null, "ionisation_energy_eV": null, "electron_affinity_eV": null}, "structure": {"cell": {"a": 7.435, "b": 11.167, "c": 11.184}, "sites": [["Rb", "4a", 0, 0, 0], ["Rb", "4e", 0, 0.25, 0.7221], ["Pt", "4c", 0.25, 0.25, 0.25], ["C", "8g", 0.25, 0.0727, 0.25], ["C", "8i", 0.2373, 0.25, 0.0733], ["N", "8g", 0.25, 0.5315, 0.25], ["N", "8i", 0.2206, 0.25, 0.9699]], "relaxed_in": "r²SCAN", "starting_structure": "a measured one from the Crystallography Open Database", "slab": {"atoms": 66, "thickness_A": 18.6, "surface_cell": {"a": 8.73, "b": 8.73, "gamma": 79.6}}}, "ground_state": {"method": "r²SCAN", "program": "dft", "energy_above_hull_meV_per_atom": 0, "magnetic_order": "none"}, "notes_on_the_results": {"notes": ["As cut, the slab seems to have an electric field inside, from a polar cut or from charge that passes between its sides, and it wasn't relaxed. Another termination of this face needn't have one. Such a field tilts a slab's levels, and makes its energy depend on its thickness. So its figures are unreliable, and none is given as a value."], "on_the_method": {"known_error": "None applies, since it gives no value."}}, "run_times": {"this_property": ["The learned potential PET-OMat, first guess at the structure, which DFT may not use (22 atoms): 9 s on 4 vCPUs (AMD EPYC).", "The learned potential PET-OMat, screening and relaxations of candidate slabs, 5 runs (at most 128 atoms): from 2.7 min (1 face) to 10 min (12 faces) on 16 vCPUs (AMD EPYC), summing to 29 min.", "r²SCAN single point, 16 runs: from 20 s (44 atoms, 9 k-points, cell with vacuum) to 2.9 min (66 atoms, 49 k-points, cell with vacuum) on 16 vCPUs (AMD EPYC), summing to 12 min.", "r²SCAN single point, 7 runs: from 11 s (22 atoms, 36 k-points) to 41 s (44 atoms, 4 k-points, cell with vacuum) on 4 vCPUs (AMD EPYC), summing to 2.6 min.", "r²SCAN relaxation in a fixed cell, 8 runs (cell with vacuum): from 25 s (44 atoms, 4 k-points, 5 steps) to 92 s (110 atoms, 4 k-points, 6 steps) on 16 vCPUs (AMD EPYC), summing to 6.7 min.", "r²SCAN single point with band energies, 4 runs (cell with vacuum): from 64 s (66 atoms, 9 k-points, bands at 13 k-points) to 1.9 min (110 atoms, 4 k-points, bands at 12 k-points) on 16 vCPUs (AMD EPYC), summing to 5.9 min.", "r²SCAN single point with band energies (22 atoms, 3×3×3 k-mesh, bands at 1 k-point): 10 s on 4 vCPUs (AMD EPYC).", "HSE06 single point with band energies (22 atoms, 3×3×3 k-mesh, bands at 1 k-point): 14 s on 16 vCPUs (AMD EPYC).", "HSE06 single point, 4 runs (4 k-points, cell with vacuum): from 50 s (44 atoms) to 2.8 min (66 atoms) on 16 vCPUs (AMD EPYC), summing to 7.4 min.", "Together these used 17 vCPU-hours.", "These runs were for 6 cuts of its faces together."]}}